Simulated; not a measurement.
{"material": "P4₂/mnm TaO₂(110) on Fd-3m YPt₂(111)", "family": "joints between two conductors", "design": {"substrate": "YPt2", "film": "TaO2", "fit": 1}, "method": "One abrupt interface between two stoichiometric slabs in vacuum, at 0 K, with the film strained to the substrate. Indices are on the axes of each space group's standard setting. Each crystal was relaxed beforehand in r²SCAN+rVV10 in VASP. The learned potential PET-MAD ranked its faces and endings, and with D3 chose the arrangement, and but for magnetic metals and some other magnets set the film's thinning and inner displacements and each slab's far face, which DFT holds as they are. r²SCAN+rVV10 in our DFT code (PAW, 480 eV, dipole correction) relaxed up to 6 Å on each side of the interface, and the same atoms of each slab alone, for up to three pairs of endings. The values are those of the pair with the highest work of separation less the cost of its two cuts, which is the potential's less what the bare slabs gain in DFT.", "check_against_measurements": {"summary": "The works were compared with published values for 30 pairs. The 6 pairs of solid elements, whose values rest on estimated surface energies, were 0.27 J/m² off (root mean square), but the 24 of a metal on a carbide, nitride or boride, mostly measured as liquid drops and then raised by 28% (the median by which the solid metals' calculated surface energies exceed their liquids' measured surface tensions), were 1.3 J/m² too high on average, and their differences hardly beat predicting none (1.15 against 1.26 J/m²). The work functions of 41 faces, nearly all of elements, were 0.31 eV off, and 0.11 eV too low on average. Works between other compounds, and the distance, are unchecked. About a fifth of the library was added after this comparison: most of its magnets, ordered alloys and semimetals, every crystal of over 24 atoms, and those with Pr, Nd or a noble gas.", "properties": {"work of separation": {"bar": "missed, with an error in a change of 1.18 J/m², against a bar of 0.45 and 1.44 for predicting no change", "least_change_taken_as_resolved": "1.45 J/m²"}, "contact potential": {"bar": "missed, with an error in a change of 0.41 eV, against a bar of 0.30 and 0.82 for predicting no change", "least_change_taken_as_resolved": "0.45 eV"}}}, "warnings": ["Nothing tests how far the two crystals would react in time, or whether this interface could be grown. Other faces, endings or oxygen contents can give very different values."], "caution": "Some of these results are doubtful; see the notes after them.", "substrate": {"formula": "YPt2", "space_group": "Fd-3m", "lattice_lengths_A": [7.633, 7.633, 7.633], "face": "(111)", "cells_in_the_ending": 1, "outer_planes_before_relaxing": "Y, Pt at 0.6 Å, Y at 1.1 Å, Pt₃ at 2.8 Å", "on_the_relaxed_bare_face": "each element's outermost atom lies at a depth of 0.0 Å for Y and 0.4 Å for Pt", "bare_work_function_eV": 3.78}, "film": {"formula": "TaO2", "space_group": "P4_2/mnm", "lattice_lengths_A": [4.948, 4.948, 2.853], "face": "(110)", "cells_in_the_ending": 1, "outer_planes_before_relaxing": "O, Ta₂O₂ at 1.5 Å", "on_the_relaxed_bare_face": "each element's outermost atom lies at a depth of 0.0 Å for O and 1.2 Å for Ta", "note": "The lattice lengths are the unstrained crystal's, and the bare levels the strained film's.", "bare_work_function_eV": 3.45}, "fit": "5 cells of TaO₂(110) on 4 of YPt₂(111), with [1-1-2] along [1-21], in 100.9 Å² and 192 atoms; the film is strained by +3.5% and −2.4% in the plane and +0.1% along its normal", "values": {"work_of_separation_J_per_m2": 2.62, "shortest_distance_across_A": 2.17, "contact_potential_eV": -0.33}, "standard_errors": {}, "definitions": {"work_of_separation_J_per_m2": "The energy to part the interface into two relaxed slabs, with the film still strained.", "shortest_distance_across_A": "The shortest distance between an atom of the substrate and one of the film.", "contact_potential_eV": "The film's work function less the substrate's, on the bare faces that join."}, "search": ["the learned potential PET-MAD, with D3's dispersion, relaxed 30 placings of 3 pairs of endings, and has a work of separation of 2.66 J/m² for this one", "YPt₂ ends, before relaxing and in one cell of its face, in Y, Pt at 0.6 Å, Y at 1.1 Å, Pt₃ at 2.8 Å", "TaO₂ ends, before relaxing and in one cell of its face, in O, Ta₂O₂ at 1.5 Å"], "other_endings": ["in the same DFT with YPt₂ ending in Pt₃, Y at 1.7 Å, Pt at 2.2 Å, Y at 2.8 Å, which ranks 0.86 J/m² behind: contact potential −1.48 eV and work of separation 1.77 J/m², with a bare work function of 4.93 eV for YPt₂ and O–Y nearest across (its joined cell's furthest atom, of Y, moved 1.70 Å; less sure, for a rearranged joined cell)", "in the same DFT with YPt₂ ending in Y, Pt₃ at 1.7 Å, which ranks 0.86 J/m² behind: contact potential +0.81 eV and work of separation 1.80 J/m², with a bare work function of 2.65 eV for YPt₂ and O–Y nearest across (its joined cell's furthest atom, of Ta, moved 1.17 Å)"], "bonding": "shortest distance across 2.17 Å (O–Y, the film's atom first); contacts within 1.17 times their covalent radii and 0.7 Å of both atoms' shortest: O–Y 16.8 per nm² at 2.17–2.94 Å, Ta–Pt 6.9 per nm² at 2.69–3.18 Å", "structure": {"cell_A": [[0.0, 9.348, 0.0], [-10.794, 0.0, 0.0], [0.0, 0.0, 40.32]], "symbols": "Pt Pt Pt Y Pt Y Pt Pt Pt Y Pt Y Pt Pt Pt Y Pt Y Pt Pt Pt Y Pt Y Pt Pt Pt Y Pt Y Pt Pt Pt Y Pt Y Pt Pt Pt Y Pt Y Pt Pt Pt Y Pt Y Pt Pt Pt Y Pt Y Pt Pt Pt Y Pt Y Pt Pt Pt Y Pt Y Pt Pt Pt Y Pt Y O Ta Ta O O O O Ta Ta O O O O Ta Ta O O O O Ta Ta O O O O Ta Ta O O O O Ta Ta O O O O Ta Ta O O O O Ta Ta O O O O Ta Ta O O O O Ta Ta O O O O Ta Ta O O O O Ta Ta O O O O Ta Ta O O O O Ta Ta O O O O Ta Ta O O O O Ta Ta O O O O Ta Ta O O O O Ta Ta O O O O Ta Ta O O O O Ta Ta O O O", "substrate_atoms": 72, "positions_from_the_learned_potential_A": [[-4.02, 2.33, 7.37], [-1.37, 2.33, 7.36], [-2.7, 0.03, 7.37], [-5.39, 0.0, 8.48], [-5.4, 3.11, 9.49], [-2.7, 1.56, 9.94], [-6.75, 3.9, 11.64], [-4.05, 3.9, 11.64], [-5.4, 1.56, 11.64], [-2.7, 1.56, 13.3], [-5.38, 0.1, 13.81], [-5.39, 3.11, 14.37], [-1.56, 0.69, 16.01], [-4.25, 0.97, 16.1], [-2.57, 3.13, 16.09], [-4.87, 3.5, 17.66], [-2.95, 1.43, 18.52], [-5.87, 0.4, 18.52], [-6.72, 7.0, 7.37], [-4.07, 7.0, 7.36], [-5.4, 4.71, 7.37], [-8.09, 4.68, 8.48], [-8.1, 7.79, 9.49], [-5.4, 6.23, 9.94], [-9.44, 8.57, 11.64], [-6.75, 8.57, 11.64], [-8.1, 6.23, 11.64], [-5.4, 6.23, 13.3], [-8.06, 4.64, 13.83], [-8.12, 7.78, 14.39], [-3.83, 5.62, 16.14], [-6.53, 5.37, 16.0], [-5.36, 7.8, 15.86], [-8.45, 7.76, 17.83], [-5.74, 6.74, 18.26], [-7.66, 4.42, 18.73], [-9.42, 2.33, 7.37], [-6.77, 2.33, 7.36], [-8.1, 0.03, 7.37], [-10.79, 0.0, 8.48], [-0.0, 3.11, 9.49], [-8.09, 1.56, 9.94], [-1.35, 3.9, 11.64], [-9.44, 3.9, 11.64], [-0.0, 1.56, 11.64], [-8.1, 1.56, 13.3], [-0.04, 9.31, 13.85], [-0.0, 3.1, 14.17], [-6.96, 0.63, 15.95], [-9.59, 0.83, 16.03], [-7.94, 3.08, 16.06], [-10.48, 3.23, 17.22], [-8.56, 1.6, 18.52], [-0.36, 0.54, 18.68], [-1.32, 7.0, 7.37], [-9.47, 7.0, 7.36], [-0.0, 4.71, 7.37], [-2.7, 4.68, 8.48], [-2.7, 7.79, 9.49], [-10.79, 6.23, 9.94], [-4.05, 8.57, 11.64], [-1.35, 8.57, 11.64], [-2.7, 6.23, 11.64], [0.0, 6.23, 13.3], [-2.69, 4.66, 13.86], [-2.71, 7.8, 14.38], [-9.25, 5.6, 16.01], [-1.14, 5.42, 15.98], [-0.09, 7.79, 16.17], [-2.97, 7.84, 17.75], [-10.11, 5.5, 18.66], [-2.07, 4.54, 18.7], [-6.16, 7.52, 32.96], [-8.31, 0.97, 31.39], [-7.23, 6.58, 31.7], [-8.49, 8.27, 31.81], [-10.29, 1.15, 31.83], [-6.15, 7.52, 30.22], [-8.33, 0.99, 29.54], [-6.16, 7.53, 28.08], [-9.4, 0.05, 28.0], [-10.58, 1.68, 28.12], [-8.22, 7.77, 28.13], [-8.32, 0.98, 26.56], [-6.16, 7.52, 26.06], [-8.33, 0.95, 24.53], [-7.1, 6.61, 24.54], [-8.41, 8.16, 24.56], [-10.38, 1.2, 24.59], [-6.12, 7.45, 22.98], [-8.28, 1.06, 22.53], [-6.45, 7.5, 20.77], [-9.14, 0.06, 20.99], [-10.64, 1.58, 20.96], [-8.34, 7.69, 21.65], [-7.67, 8.69, 19.65], [-4.0, 0.05, 32.96], [-6.15, 2.84, 31.39], [-5.07, 8.44, 31.7], [-6.33, 0.79, 31.81], [-8.13, 3.02, 31.83], [-3.99, 0.04, 30.22], [-6.17, 2.86, 29.54], [-4.0, 0.05, 28.08], [-7.24, 1.92, 28.0], [-8.43, 3.55, 28.12], [-6.06, 0.29, 28.13], [-6.16, 2.85, 26.56], [-4.0, 0.05, 26.06], [-6.23, 2.77, 24.56], [-5.09, 8.43, 24.49], [-6.25, 0.73, 24.56], [-8.23, 3.08, 24.63], [-3.94, 0.09, 23.05], [-6.23, 2.95, 22.64], [-3.85, 0.33, 20.99], [-7.28, 2.04, 20.99], [-8.42, 3.69, 21.05], [-5.87, 0.44, 20.9], [-6.0, 2.89, 19.51], [-8.32, 5.65, 32.96], [-10.47, 8.45, 31.39], [-9.39, 4.71, 31.7], [-10.65, 6.4, 31.81], [-1.65, 8.63, 31.83], [-8.31, 5.65, 30.22], [-10.48, 8.47, 29.54], [-8.32, 5.66, 28.08], [-0.77, 7.53, 28.0], [-1.95, 9.16, 28.12], [-10.38, 5.9, 28.13], [-10.48, 8.46, 26.56], [-8.32, 5.65, 26.06], [-10.4, 8.51, 24.45], [-9.5, 4.65, 24.55], [-10.62, 6.39, 24.52], [-1.67, 8.68, 24.63], [-8.23, 5.54, 23.24], [-10.53, 8.57, 22.51], [-8.56, 5.74, 21.29], [-0.89, 7.45, 21.14], [-1.88, 9.18, 21.02], [-10.54, 5.9, 21.52], [-10.32, 8.23, 19.81], [-10.48, 3.78, 32.96], [-1.83, 6.58, 31.39], [-0.75, 2.84, 31.7], [-2.02, 4.53, 31.81], [-3.81, 6.76, 31.83], [-10.47, 3.78, 30.22], [-1.85, 6.6, 29.54], [-10.48, 3.79, 28.08], [-2.92, 5.66, 28.0], [-4.11, 7.29, 28.12], [-1.74, 4.03, 28.13], [-1.84, 6.59, 26.56], [-10.48, 3.78, 26.06], [-1.9, 6.5, 24.6], [-0.68, 2.87, 24.52], [-1.93, 4.44, 24.53], [-3.91, 6.85, 24.65], [-10.44, 3.71, 22.97], [-2.06, 6.77, 22.67], [-10.54, 3.76, 20.86], [-3.15, 6.03, 21.15], [-4.29, 7.56, 21.03], [-1.78, 4.21, 21.0], [-2.04, 6.72, 19.53], [-1.84, 1.91, 32.96], [-3.99, 4.71, 31.39], [-2.91, 0.97, 31.7], [-4.18, 2.66, 31.81], [-5.97, 4.89, 31.83], [-1.84, 1.91, 30.22], [-4.01, 4.73, 29.54], [-1.84, 1.92, 28.08], [-5.08, 3.79, 28.0], [-6.27, 5.42, 28.12], [-3.9, 2.16, 28.13], [-4.0, 4.72, 26.56], [-1.84, 1.91, 26.06], [-3.94, 4.76, 24.55], [-2.93, 0.92, 24.57], [-4.16, 2.64, 24.58], [-6.01, 4.88, 24.64], [-1.86, 1.89, 23.14], [-4.09, 4.86, 22.56], [-1.86, 2.05, 21.08], [-5.18, 3.83, 21.17], [-6.47, 5.38, 21.03], [-3.94, 2.32, 21.37], [-4.05, 4.74, 19.75]], "relaxed_positions_A": [[-4.02, 2.33, 7.37], [-1.37, 2.33, 7.36], [-2.7, 0.03, 7.37], [-5.39, 0.0, 8.48], [-5.4, 3.11, 9.49], [-2.7, 1.56, 9.94], [-6.75, 3.9, 11.64], [-4.05, 3.9, 11.64], [-5.4, 1.56, 11.64], [-2.7, 1.56, 13.3], [-5.36, 0.07, 13.8], [-5.37, 3.13, 14.38], [-1.55, 0.68, 16.02], [-4.23, 0.94, 16.07], [-2.58, 3.12, 16.09], [-4.87, 3.47, 17.7], [-3.07, 1.35, 18.51], [-5.89, 0.33, 18.48], [-6.72, 7.0, 7.37], [-4.07, 7.0, 7.36], [-5.4, 4.71, 7.37], [-8.09, 4.68, 8.48], [-8.1, 7.79, 9.49], [-5.4, 6.23, 9.94], [-9.44, 8.57, 11.64], [-6.75, 8.57, 11.64], [-8.1, 6.23, 11.64], [-5.4, 6.23, 13.3], [-8.07, 4.65, 13.83], [-8.12, 7.78, 14.44], [-3.85, 5.59, 16.14], [-6.53, 5.36, 15.99], [-5.37, 7.79, 15.86], [-8.55, 7.76, 17.92], [-5.72, 6.73, 18.3], [-7.68, 4.38, 18.64], [-9.42, 2.33, 7.37], [-6.77, 2.33, 7.36], [-8.1, 0.03, 7.37], [-10.79, 0.0, 8.48], [-0.0, 3.11, 9.49], [-8.09, 1.56, 9.94], [-1.35, 3.9, 11.64], [-9.44, 3.9, 11.64], [0.0, 1.56, 11.64], [-8.1, 1.56, 13.3], [-0.03, 9.32, 13.84], [-0.0, 3.1, 14.16], [-6.95, 0.65, 15.92], [-9.58, 0.8, 16.05], [-7.96, 3.07, 16.04], [-10.51, 3.19, 17.19], [-8.54, 1.6, 18.5], [-0.4, 0.56, 18.7], [-1.32, 7.0, 7.37], [-9.47, 7.0, 7.36], [-0.0, 4.71, 7.37], [-2.7, 4.68, 8.48], [-2.7, 7.79, 9.49], [-10.79, 6.23, 9.94], [-4.05, 8.57, 11.64], [-1.35, 8.57, 11.64], [-2.7, 6.23, 11.64], [0.0, 6.23, 13.3], [-2.69, 4.66, 13.85], [-2.72, 7.81, 14.39], [-9.26, 5.58, 16.02], [-1.15, 5.43, 15.98], [-0.08, 7.77, 16.11], [-2.95, 7.78, 17.74], [-10.14, 5.41, 18.68], [-2.05, 4.52, 18.67], [-6.09, 7.6, 32.96], [-8.24, 1.05, 31.39], [-7.16, 6.65, 31.7], [-8.43, 8.34, 31.81], [-10.22, 1.23, 31.83], [-6.09, 7.59, 30.22], [-8.26, 1.06, 29.54], [-6.1, 7.6, 28.08], [-9.33, 0.12, 28.0], [-10.52, 1.75, 28.12], [-8.15, 7.84, 28.13], [-8.25, 1.06, 26.56], [-6.1, 7.6, 26.06], [-8.3, 0.99, 24.54], [-7.02, 6.68, 24.55], [-8.36, 8.21, 24.55], [-10.34, 1.26, 24.59], [-6.06, 7.51, 22.98], [-8.22, 1.15, 22.55], [-6.41, 7.54, 20.78], [-9.09, 0.14, 21.0], [-10.57, 1.59, 21.01], [-8.29, 7.8, 21.71], [-7.62, 8.72, 19.63], [-3.94, 0.12, 32.96], [-6.09, 2.92, 31.39], [-5.0, 8.52, 31.7], [-6.27, 0.87, 31.81], [-8.06, 3.1, 31.83], [-3.93, 0.11, 30.22], [-6.1, 2.93, 29.54], [-3.94, 0.12, 28.08], [-7.18, 1.99, 28.0], [-8.36, 3.62, 28.12], [-5.99, 0.36, 28.13], [-6.1, 2.93, 26.56], [-3.94, 0.12, 26.06], [-6.16, 2.87, 24.56], [-5.05, 8.51, 24.49], [-6.2, 0.84, 24.56], [-8.15, 3.15, 24.61], [-3.89, 0.18, 23.06], [-6.19, 3.0, 22.61], [-3.8, 0.43, 20.94], [-7.27, 2.1, 21.01], [-8.43, 3.75, 21.03], [-5.83, 0.61, 20.88], [-6.01, 3.05, 19.59], [-8.25, 5.73, 32.96], [-10.4, 8.53, 31.39], [-9.32, 4.78, 31.7], [-10.59, 6.47, 31.81], [-1.59, 8.71, 31.83], [-8.25, 5.72, 30.22], [-10.42, 8.54, 29.54], [-8.25, 5.73, 28.08], [-0.7, 7.6, 28.0], [-1.88, 9.23, 28.12], [-10.31, 5.97, 28.13], [-10.41, 8.54, 26.56], [-8.25, 5.73, 26.06], [-10.35, 8.58, 24.46], [-9.45, 4.75, 24.55], [-10.55, 6.46, 24.51], [-1.64, 8.74, 24.61], [-8.13, 5.6, 23.23], [-10.52, 8.58, 22.52], [-8.41, 5.86, 21.31], [-0.82, 7.51, 21.12], [-1.83, 9.22, 21.01], [-10.43, 5.95, 21.38], [-10.25, 8.27, 19.76], [-10.41, 3.86, 32.96], [-1.77, 6.66, 31.39], [-0.69, 2.91, 31.7], [-1.95, 4.6, 31.81], [-3.75, 6.84, 31.83], [-10.4, 3.85, 30.22], [-1.78, 6.67, 29.54], [-10.41, 3.86, 28.08], [-2.86, 5.73, 28.0], [-4.04, 7.36, 28.12], [-1.68, 4.1, 28.13], [-1.78, 6.67, 26.56], [-10.41, 3.86, 26.06], [-1.85, 6.56, 24.59], [-0.6, 2.96, 24.53], [-1.89, 4.48, 24.54], [-3.84, 6.95, 24.64], [-10.43, 3.81, 22.96], [-1.95, 6.79, 22.64], [-10.54, 3.74, 20.86], [-3.11, 6.08, 21.13], [-4.19, 7.65, 21.04], [-1.75, 4.27, 21.01], [-1.96, 6.75, 19.51], [-1.78, 1.99, 32.96], [-3.93, 4.79, 31.39], [-2.85, 1.04, 31.7], [-4.11, 2.73, 31.81], [-5.91, 4.97, 31.83], [-1.77, 1.98, 30.22], [-3.94, 4.8, 29.54], [-1.78, 1.99, 28.08], [-5.02, 3.86, 28.0], [-6.2, 5.49, 28.12], [-3.83, 2.23, 28.13], [-3.94, 4.8, 26.56], [-1.78, 1.99, 26.06], [-3.88, 4.84, 24.58], [-2.86, 0.98, 24.57], [-4.11, 2.71, 24.56], [-5.97, 4.94, 24.64], [-1.78, 1.94, 23.15], [-4.02, 4.94, 22.6], [-1.78, 2.12, 21.12], [-5.08, 3.95, 21.2], [-6.42, 5.4, 21.07], [-3.88, 2.4, 21.39], [-3.99, 4.74, 19.72]], "largest_force_eV_per_A": 0.089}, "notes_on_the_results": {"warnings": ["The joined cell has rearranged, moving an atom of O in TaO₂ by 1.8 Å, and another search could end elsewhere."]}, "run_times": ["structure search with the learned potential PET-MAD and D3 (192 atoms): 394 s on 16 vCPUs (Intel Xeon).", "r²SCAN+rVV10 relaxation of a slab in our DFT code, 7 runs (72 to 192 atoms): 88 to 2,065 s each on 16 vCPUs (AMD EPYC, Intel Xeon).", "r²SCAN+rVV10 single point of a slab in our DFT code, 3 runs (192 atoms): 371 to 485 s each on 60 vCPUs (Intel Xeon).", "r²SCAN+rVV10 single point of a slab in our DFT code, 4 runs (72 to 120 atoms): 68 to 398 s each on 16 vCPUs (AMD EPYC, Intel Xeon)."]}